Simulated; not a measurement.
{"formula": "RbLiZnSe2", "space_group": "I-4m2", "property": "relaxed structure and formation energy", "method": {"name": "r²SCAN", "program": "dft", "known_error": "On compounds other than oxides and halides in our tests, it missed measured formation enthalpies by 0.06 eV per atom and volumes by 1.6% on average. Its competing phases and elements may have used any of our builds. Put on one zero, their energies agreed within 0.13 meV per atom in nine of ten, but about one magnetic run in fifty ended in another state."}, "notes": ["A learned potential took the relaxation's first steps, and DFT finished it. No distortion of lower symmetry was looked for, except any that an order of spins or orbitals brings, so the crystal may be unstable against one.", "The hull is built from a list of measured and predicted phases of these elements, in the same method. Most of those were relaxed by a learned potential and then loosely by DFT, which in a few left the potential's cell as it was.", "The formation energy is relative to bcc Rb, bcc Li, hcp Zn and trigonal Se.", "Our list of phases has no other structure of this formula, so none was compared.", "The gap in r²SCAN is typically 20 to 30% too narrow, by our tests."], "values": {"formation_energy_eV_per_atom": -1.259, "energy_above_hull_meV_per_atom": 0, "cohesive_energy_eV_per_atom": 3.03, "band_gap_eV": 2.46, "gap_is_direct": true, "least_direct_gap_eV": 2.46, "density_g_per_cm3": 4.3, "volume_Å3_per_atom": 24.38, "magnetic_order": "none", "dimensions_of_bonding": 3, "is_polar": false, "nearest_neighbours_Å": {"Li–Se": 2.52, "Zn–Se": 2.52, "Rb–Se": 3.62}, "neighbours": {"Rb": "8 Se at 3.62 Å [RbSe₈ cube]", "Li": "4 Se at 2.52 Å and 4 Zn at 2.93 Å [LiSe₄ tetrahedron]", "Zn": "4 Se at 2.52 Å and 4 Li at 2.93 Å [ZnSe₄ tetrahedron]", "Se": "2 Li at 2.52 Å, 2 Zn at 2.52 Å and 4 Rb at 3.62 Å"}, "lowest_mixture_of_other_formulas": [{"formula": "Rb2Zn3Se4", "space_group": "Ibam", "share_of_atoms": 0.45, "formation_energy_eV_per_atom": -1.082, "structure_is_by_analogy": true}, {"formula": "Li2Se", "space_group": "Fm-3m", "share_of_atoms": 0.3, "formation_energy_eV_per_atom": -1.429, "structure_is_from": "the Materials Project"}, {"formula": "Rb2ZnSe2", "space_group": "Ibam", "share_of_atoms": 0.25, "formation_energy_eV_per_atom": -1.226, "structure_is_by_analogy": true}], "energy_above_that_mixture_meV_per_atom": -37}, "structure": {"cell": {"a": 4.15, "c": 14.156}, "sites": [["Rb", "2a", 0, 0, 0], ["Li", "2c", 0, 0.5, 0.25], ["Zn", "2d", 0, 0.5, 0.75], ["Se", "4e", 0, 0, 0.3508]], "relaxed_in": "r²SCAN", "before_relaxation": {"source": "a calculated one from the Open Quantum Materials Database", "space_group": "I-4m2", "cell": {"a": 4.179, "c": 14.299}, "sites": [["Rb", "2a", 0, 0, 0], ["Li", "2c", 0, 0.5, 0.25], ["Zn", "2d", 0, 0.5, 0.75], ["Se", "4e", 0, 0, 0.3509]]}}, "notes_on_the_results": {"notes": ["Through its 4 Se, Li shares edges with 4 Zn, and corners with 4 Li (Li–Se–Li 111°). Through its 4 Se, Zn shares edges with 4 Li, and corners with 4 Zn (Zn–Se–Zn 111°). That count leaves out Rb.", "The relaxed crystal is itself among the listed phases, one from OQMD.", "No moments survive from a start with parallel spins.", "The band gap is direct, at Γ."]}, "run_times": {"relaxation_and_ground_state": ["The learned potential PET-MAD, first guess at the structure, which DFT may not use (5 atoms): 16 s on 4 vCPUs (AMD EPYC).", "r²SCAN single point, 2 runs (5 atoms): 9 s (72 k-points, spin-polarised) and 10 s (400 k-points) on 4 vCPUs (Intel Xeon).", "r²SCAN relaxation (5 atoms, 72 k-points, 3 steps): 11 s on 4 vCPUs (Intel Xeon).", "r²SCAN single point with band energies, 6 runs (5 atoms, 72 k-points): from 6 s (bands at 3 k-points) to 9 s (bands at 54 k-points) on 4 vCPUs (Intel Xeon), summing to 42 s.", "Together these used 5.9 vCPU-minutes."]}}